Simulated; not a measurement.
{"formula": "Gd4GaSbS9", "space_group": "Aea2", "property": "relaxed structure and formation energy", "method": {"name": "r²SCAN", "program": "dft", "known_error": "On compounds other than oxides and halides in our tests, it missed measured formation enthalpies by 0.06 eV per atom and volumes by 1.6% on average. Its competing phases and elements may have used any of our builds. Put on one zero, their energies agreed within 0.13 meV per atom in nine of ten, but about one magnetic run in fifty ended in another state."}, "notes": ["A learned potential took the relaxation's first steps, and DFT finished it. No distortion of lower symmetry was looked for, except any that an order of spins or orbitals brings, so the crystal may be unstable against one.", "The values with spin–orbit coupling rest on a further run, with no atom moved and the spins started along c. All the others leave it out.", "The hull is built from a list of measured and predicted phases of these elements, in the same method. Most of those were relaxed by a learned potential and then loosely by DFT, which in a few left the potential's cell as it was.", "A label such as Gd1 counts that element's sites, in the structure's order.", "Our list of phases has no other structure of this formula, so none was compared.", "The gap in r²SCAN is typically 20 to 30% too narrow, by our tests.", "r²SCAN can choose the wrong magnetic order, or give one to a crystal that really has none."], "caution": "Some of these results are doubtful; see the notes after them.", "values": {"formation_energy_eV_per_atom": -1.778, "energy_above_hull_meV_per_atom": 0, "cohesive_energy_eV_per_atom": 4.98, "band_gap_eV": 2.48, "gap_is_direct": false, "least_direct_gap_eV": 2.54, "density_g_per_cm3": 5.45, "volume_Å3_per_atom": 22.54, "magnetic_order": "antiferromagnetic", "kind_of_order_is_decided_in_this_method": false, "net_moment_μB_per_formula_unit": 0.0, "formation_energy_with_spin_orbit_eV_per_atom": -1.776, "band_gap_with_spin_orbit_eV": 2.44, "dimensions_of_bonding": 3, "is_polar": true, "nearest_neighbours_Å": {"Ga–S": 2.27, "Sb–S": 2.45, "Gd–S": 2.71}, "neighbours": {"Gd1": "7 S (6 at 2.74 to 2.88 and 1 at 3.45 Å) [1 more S at 3.79 Å]", "Gd2": "7 S (6 at 2.71 to 2.82 and 1 at 3.36 Å) [2 more S at 3.68 to 3.75 Å]", "Gd3": "8 S (6 at 2.74 to 2.87 and 2 at 3.38 to 3.62 Å)", "Gd4": "7 S at 2.72 to 3.01 Å [1 more S at 3.82 Å]", "Ga": "4 S at 2.27 to 2.31 Å [GaS₄ tetrahedron, angles 106 to 113°]", "Sb": "4 S at 2.45 to 2.81 Å [SbS₄, all to one side, with angles of 81 to 161°]", "S1": "4 Gd (2 at 2.76 and 2 at 2.99 Å)", "S2": "2 Ga at 2.31 Å (112° apart) and 4 Gd (2 at 3.36 and 2 at 3.62 Å)", "S3": "1 Ga at 2.27 Å and 2 Gd at 2.80 and 2.85 Å", "S4 and S9": "4 Gd at 2.71 to 2.85 Å", "S5": "2 Sb at 2.45 and 2.67 Å and 2 Gd at 2.82 and 3.38 Å", "S6": "1 Sb at 2.46 Å and 4 Gd (3 at 2.80 to 3.01 and 1 at 3.45 Å)", "S7": "1 Ga at 2.29 Å and 3 Gd (1 at 2.84, 1 at 2.88 and 1 at 2.91 Å)", "S8": "1 Ga at 2.30 Å, 1 Sb at 2.81 Å and 2 Gd at 2.85 and 2.87 Å", "S10": "4 Gd (1 at 2.72, 1 at 2.74 and 2 at 2.75 Å)"}, "shortest_distances_of_other_pairs_Å": {"Gd–Sb": 3.75, "Sb–Sb": 3.8, "Ga–Ga": 3.83, "Gd–Ga": 3.85}, "lowest_mixture_of_other_formulas": [{"formula": "Gd3GaS6", "space_group": "Cmc2_1", "share_of_atoms": 0.667, "formation_energy_eV_per_atom": -1.988, "structure_is_by_analogy": true}, {"formula": "Gd2S3", "space_group": "Pnma", "share_of_atoms": 0.167, "formation_energy_eV_per_atom": -2.356, "structure_is_from": "the Materials Project"}, {"formula": "Sb2S3", "space_group": "Pnma", "share_of_atoms": 0.167, "formation_energy_eV_per_atom": -0.304, "structure_is_from": "the Materials Project"}], "energy_above_that_mixture_meV_per_atom": -9}, "measured": ["Measured at an unlisted temperature: a = 13.573 Å, b = 13.896 Å and c = 14.098 Å (Chen et al., Journal of the American Chemical Society, 2011; COD 4105841). The relaxed volume is 1.7% larger. In the measured cell, the relaxed fractional coordinates put every atom within 0.08 Å of its measured place.", "Measured: band gap 2.41 eV (orthorhombic).", "Measured: density 5.54 g/cm³ (orthorhombic, calculated from X-ray cell).", "Measured: density 5.54 g/cm³ (orthorhombic, single crystal, X-ray density).", "Measured: volume 22.16 Å³/atom (293 K, diffraction)."], "structure": {"cell": {"a": 13.603, "b": 13.979, "c": 14.227}, "sites": [["Gd", "8b", 0.0995, 0.1719, 0], ["Gd", "8b", 0.1041, 0.1102, 0.4509], ["Gd", "8b", 0.185, 0.1661, 0.718], ["Gd", "8b", 0.1878, 0.3906, 0.4909], ["Ga", "8b", 0.0909, 0.3951, 0.227], ["Sb", "8b", 0.1141, 0.4213, 0.7633], ["S", "4a", 0, 0, 0.0069], ["S", "4a", 0, 0, 0.6359], ["S", "8b", 0.011, 0.1925, 0.8198], ["S", "8b", 0.0697, 0.2536, 0.5747], ["S", "8b", 0.0812, 0.0936, 0.2543], ["S", "8b", 0.0997, 0.4097, 0.935], ["S", "8b", 0.1882, 0.3019, 0.1324], ["S", "8b", 0.1977, 0.4865, 0.3143], ["S", "8b", 0.2451, 0.2326, 0.3861], ["S", "8b", 0.247, 0.0581, 0.0702]], "relaxed_in": "r²SCAN", "before_relaxation": {"source": "a measured one from the Crystallography Open Database", "space_group": "Aea2", "cell": {"a": 13.573, "b": 13.896, "c": 14.098}, "sites": [["Gd", "8b", 0.101, 0.172, 0], ["Gd", "8b", 0.1039, 0.1115, 0.4466], ["Gd", "8b", 0.1817, 0.1657, 0.7164], ["Gd", "8b", 0.1859, 0.3907, 0.4893], ["Ga", "8b", 0.0923, 0.3948, 0.2267], ["Sb", "8b", 0.1127, 0.4204, 0.7597], ["S", "4a", 0, 0, 0.0077], ["S", "4a", 0, 0, 0.6365], ["S", "8b", 0.0072, 0.1948, 0.8212], ["S", "8b", 0.0677, 0.253, 0.5746], ["S", "8b", 0.0815, 0.0936, 0.2481], ["S", "8b", 0.0994, 0.41, 0.9325], ["S", "8b", 0.19, 0.3021, 0.1313], ["S", "8b", 0.1973, 0.4885, 0.314], ["S", "8b", 0.2459, 0.2342, 0.3832], ["S", "8b", 0.249, 0.0572, 0.0691]]}}, "notes_on_the_results": {"notes": ["Through its 7 to 8 S, each Gd shares faces with 1 to 2 Gd, edges with 4 to 6 Gd, 0 to 2 Ga and 0 to 2 Sb, and corners with 3 to 6 Gd, 1 to 2 Ga and 0 to 1 Sb. Through its 4 S, Ga shares edges with 2 Gd, and corners with 7 Gd, 1 Ga (Ga–S–Ga 112°) and 1 Sb. Through its 4 S, Sb shares edges with 4 Gd and 1 Sb, and corners with 2 Gd and 1 Ga.", "The formation energy is relative to ferromagnetic hcp Gd, α-Ga, rhombohedral Sb and orthorhombic S₈.", "The relaxed crystal is itself among the listed phases, one from the Materials Project, and the Materials Project or the COD lists a sample in its space group.", "The magnetic order is undecided, since the lowest states are too close to rank with confidence.", "The band gap is indirect, from a point near k = (0.36, 0.02, 0) to the zone-boundary point k = (0, 0, 1). The least direct gap lies at the zone-boundary point k = (0, 0, 1). Here k is in the reciprocal axes of the conventional cell."]}, "run_times": {"relaxation_and_ground_state": ["The learned potential PET-OMat, first guess at the structure, which DFT may not use (60 atoms): 10 s on 4 vCPUs (Intel Xeon).", "r²SCAN single point, 2 runs (60 atoms, spin-polarised): 54 s (8 k-points) and 93 s (32 k-points) on 16 vCPUs (AMD EPYC).", "r²SCAN relaxation (60 atoms, 8 k-points, spin-polarised, 7 steps): 1.9 min on 16 vCPUs (AMD EPYC).", "r²SCAN single point, 73 runs (spin-polarised): from 26 s (60 atoms, 8 k-points, light settings) to 2.4 min (60 atoms, 32 k-points) on 16 vCPUs, summing to 52 min.", "r²SCAN single point with band energies, 3 runs (60 atoms, 32 k-points, spin-polarised): from 3.6 min (bands at 33 k-points) to 9.1 min (bands at 42 k-points) on 16 vCPUs, summing to 17 min.", "r²SCAN single point with band energies (60 atoms, 4 k-points, bands at 13 k-points, spin-polarised): 56 s on 16 vCPUs (AMD EPYC).", "r²SCAN+SOC single point with band energies (60 atoms, 4 k-points, bands at 13 k-points): 83 min on 16 vCPUs (AMD EPYC).", "Together these used 42 vCPU-hours."]}}